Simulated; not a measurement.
{"formula": "RbAuUSe3", "space_group": "Cmcm", "property": "lattice thermal conductivity", "of": {"temperature_K": 600}, "method": {"name": "the phonons' Boltzmann equation with three-phonon, four-phonon and isotope scattering but none by spins, and wave-like tunnelling between branches, on forces from r²SCAN+rVV10", "program": "The DFT code, phono3py 4.13 and FourPhonon 1.3, with our own scripts for the force constants", "known_error": "Our test against measurement left out runs that failed such a check."}, "notes": ["The crystal is taken as perfectly ordered, and any mixing of its elements on one kind of site, as in a solid solution, would usually lower the conductivity, and greatly if their masses differ widely.", "The forces are those of the ferromagnetic state that was calculated, at 0 K. Heat that the spins carry is left out, and so is their scattering of phonons. That scattering would lower the lattice's part, above all where the spins are disordered. In our test at 300 K, MnF₂, MnO and MnTe, and NiO and Fe₂O₃ with a U, came out at 0.7 to 1.4 times their measured conductivities, but Cr₂O₃ at 3.4 times.", "An element's sites are numbered in the order in which the structure lists them.", "Wavevectors q are in the reciprocal axes of the conventional cell.", "The vibrations are calculated without spin–orbit coupling, which can shift them with such heavy atoms.", "The remaining notes are on the crystal's structure and ground state.", "A partly filled 5f shell has several states in r²SCAN, and a calculation can end in one that is up to 0.1 eV per atom above the lowest, with another gap and another ranking of the magnetic orders.", "The ground state's moments on uranium are the spins alone, without the orbital moments that spin–orbit coupling brings. The real moments on uranium, and their order, may be quite different, or they may vanish.", "r²SCAN puts the filled 5f levels of uranium too high and the empty ones too low, so the real gap may be much wider than r²SCAN's.", "The ground state leaves out spin–orbit coupling, which may narrow its gap.", "r²SCAN+rVV10 can choose the wrong magnetic order, or give one to a crystal that really has none."], "caution": "Some of these results are doubtful; see the notes after them.", "structure": {"cell": {"a": 4.171, "b": 15.013, "c": 10.738}, "sites": [["Rb", "4c", 0, 0.2517, 0.25], ["Au", "4c", 0, 0.5442, 0.25], ["U", "4a", 0, 0, 0], ["Se", "4c", 0, 0.9336, 0.25], ["Se", "8f", 0, 0.3707, 0.5438]], "relaxed_in": "r²SCAN+rVV10", "starting_structure": "a calculated one from the Materials Project"}, "values": {"conductivity_W_per_m_K": null}, "ground_state": {"method": "r²SCAN+rVV10", "program": "dft", "energy_above_hull_meV_per_atom": 0, "magnetic_order": "ferromagnetic", "kind_of_order_is_decided_in_this_method": false}, "notes_on_the_results": {"notes": ["Those differ slightly, which adds to the error of any difference between the runs, and can by itself fail a check.", "The conductivity isn't settled, since the fitted force constants miss the harmonic forces by 5.6%, where the limit is 5%. That is a failure of the fit, which in a magnet or a metal can come of the electrons changing their state as the atoms move.", "In displacements as large as thermal motion's at 600 K the cubic forces are 35.9% of the harmonic ones, and we trust force constants of the lattice at rest only up to 30%. Its phonons' widths are on average 13.4% of their frequencies, where we trust this perturbation theory only up to 8%. Without four-phonon scattering, whose calculated rates are unsure once they are so high, the mean width would be 8.0%. The solution itself came to 0.39 W/(m K), as a mean over directions. That and the figures below may be far off, and count as no values. In our tests, crystals that were too anharmonic mostly came out at 0.4 to 0.9 times their measured conductivities, but CuI at 4 times. The force constants were fitted to the forces in 114 randomly displaced supercells, with Born charges found by perturbation theory with PBEsol+U, on the crystal as relaxed in that, with a U of 4 eV on uranium.", "By direction, the solution came to 0.46 W/(m K) along a, 0.26 along b and 0.45 along c.", "The heat capacity is 1.47 MJ/(m³ K). In displacements as large as classical thermal motion's, the cubic forces are 36% of the harmonic ones. The strongest bonds set that figure, which says little of a loosely held atom. Over all the modes, most of which carry little heat, the phonons' widths are on average 13.4% of their frequencies, and would be 8.0% without four-phonon scattering. Four-phonon collisions make 24% of the scattering of those that carry the heat.", "Half of the heat is carried by phonons below 24 cm⁻¹, and nine tenths below 108, in a spectrum that reaches 195. Half is carried by free paths of over 4.8 nm, in modes that hold 0.86% of the heat capacity. Half is carried by phonons that are faster than 1.4 km/s, and half by those that live longer than 3.4 ps. These medians follow whichever modes still carry the heat, so more scattering can raise them.", "By frequency, in steps of 20 cm⁻¹ from zero, the shares of the heat are 39, 24, 13, 8, 4, 6 and 3%, with 3% above 140. By branch, counted from the lowest at each wavevector, the first 6 carry 21, 21, 19, 1, 4 and 2%, and the other 30 together 32%.", "These are the 8 modes with the largest shares of the heat on this mesh of 750 wavevectors, each with its number of equivalent wavevectors, its frequency, speed and lifetime, and their joint share: branch 3 at q = (0, 1/5, 0), ×2, 10 cm⁻¹, 2.3 km/s, 55 ps, 5.1%; branch 3 at q = (0, 0, 1/5), ×2, 21 cm⁻¹, 3.0 km/s, 13 ps, 3.4%; branch 2 at q = (1/15, 0, 0), ×2, 9 cm⁻¹, 1.7 km/s, 41 ps, 2.6%; branch 3 at q = (0, 1/5, 1/5), ×4, 22 cm⁻¹, 2.8 km/s, 7.2 ps, 2.5%; branch 2 at q = (0, 0, 1/5), ×2, 10 cm⁻¹, 1.6 km/s, 36 ps, 2.5%; branch 1 at q = (1/15, 1/5, 0), ×4, 10 cm⁻¹, 1.4 km/s, 29 ps, 2.0%; branch 2 at q = (1/15, 1/5, 0), ×4, 11 cm⁻¹, 1.6 km/s, 21 ps, 2.0%; branch 1 at q = (0, 1/5, 1/5), ×4, 11 cm⁻¹, 1.5 km/s, 19 ps, 1.9%. The modes nearest Γ also stand for the longer waves that the mesh misses, so their shares, and those of the lowest frequencies, depend on the mesh. The four-phonon rates are sampled at random, so the lifetime and share of a mode that is scattered mostly that way can be far off.", "It would be 30% higher without four-phonon scattering, the same with one isotope of each element, and 1% lower by relaxation times, which treat every collision as resisting the flow. Tunnelling between modes gives 34% of it, or 0.13 W/(m K), which is left out of the shares of the heat above. Our own correction for the longest sound waves, which phono3py's mesh samples poorly, gives 9% of the conductivity. In grains of 100 nm, whose walls scatter every phonon, it is 0.35 W/(m K), or 90% as much. That includes 0.13 W/(m K) of tunnelling, which was calculated again with the walls' scattering added to the modes' widths. Of the heat in those grains, tunnelling aside, half is carried below 28 cm⁻¹ and nine tenths below 112, and the lowest three branches carry 54%. With tunnelling, the conductivity within such a grain is 0.43 W/(m K) along a, 0.22 along b and 0.42 along c. Tunnelling isn't calculated again for the mean values without four-phonon scattering and with one isotope of each element, but is held at 0.13 W/(m K).", "By the fitted force constants, the lowest optical mode at Γ is 28 cm⁻¹, moving the atoms mostly along a, with 90% of its kinetic energy on Au; and the lowest mode of the waves that double the cell, at q = (0, 0, 1/2), is 20 cm⁻¹, moving the atoms mostly along b, with 34% of its kinetic energy on Au, 31% on Se (20% on Se2 and 11% on Se1) and 26% on U. Under 40 cm⁻¹ the fit can be off by tens of cm⁻¹, and can hide a weak instability. A mode can be low because its atoms are heavy, so these shares needn't show which atom is held most loosely.", "At 600 K its phonons are strongly damped. Heat then also shifts their frequencies, which is left out, and can change the value by a third or more.", "Its stability wasn't tested further by a spectrum from frozen waves.", "The remaining notes are on the crystal's structure and ground state.", "The magnetic order is undecided, since the lowest states are too close to rank with confidence.", "The magnetic order is in doubt, since the runs that ranked the orders may have filled the orbitals differently."]}, "run_times": {"this_property": ["Drawing of randomly displaced supercells: 1 s on 4 vCPUs (AMD EPYC).", "r²SCAN+rVV10 single point, 120 runs (spin-polarised): from 2.8 min (36 atoms, 24 k-points) to 29 min (60 atoms, 40 k-points) on 16 vCPUs, summing to 17 h.", "r²SCAN+rVV10 single point, with its SCF unconverged, 2 runs (60 atoms, spin-polarised): 84 min (24 k-points) and 85 min (18 k-points) on 16 vCPUs (AMD EPYC).", "r²SCAN+rVV10 single point, 2 runs (60 atoms, spin-polarised): 3.7 h (24 k-points) and 4.0 h (18 k-points) on 32 vCPUs (Intel Xeon).", "PBEsol+U single point, 6 runs (12 atoms, spin-polarised): from 15 s (20 k-points, light settings) to 2.8 min (160 k-points) on 4 vCPUs (AMD EPYC), summing to 8.4 min.", "PBEsol+U search for the lowest filling of the orbitals, 2 runs (12 atoms, 10 k-points, spin-polarised, light settings): 28 s to 2.5 min each on 4 vCPUs (AMD EPYC).", "PBEsol+U relaxation, 2 runs (12 atoms, spin-polarised): 60 s (81 k-points, 3 steps) and 2.2 min (48 k-points, 7 steps) on 16 vCPUs (AMD EPYC).", "PBEsol+U single point with band energies (12 atoms, 120 k-points, bands at 100 k-points, spin-polarised): 39 s on 16 vCPUs (AMD EPYC).", "PBEsol+U single point with band energies, 2 runs (12 atoms, 120 k-points, spin-polarised): 85 s (bands at 15 k-points) and 88 s (bands at 10 k-points) on 4 vCPUs (AMD EPYC).", "PBEsol+U DFPT permittivity and Born charges with their ground state (12 atoms, 80 k-points, 288-point k-mesh for the field's response in a reduced basis, spin-polarised): 7.2 min on 32 vCPUs (AMD EPYC).", "phono3py and FourPhonon, phonon Boltzmann transport with three-phonon scattering and randomly sampled four-phonon processes, after a fit of force constants to given forces (12 atoms, 750 three-phonon q-points): 3.3 min on 16 vCPUs (Intel Xeon).", "Together these used 572 vCPU-hours."]}}